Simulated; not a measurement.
{"step": "CH3C(CH)O* → CH3CCH* + O*", "face": "CoSi₂(110)", "about": "Part of a network of reactions for the thermal atomic layer deposition of CoSi2 on itself. The slab was cut from the crystal at rev-vdW-DF2's lattice (a = 5.349 Å), and is 7.6 Å thick, with its lowest 60% of atoms held and Co and Si outermost. In rev-vdW-DF2 its surface energy is 16% above that of the lowest face that was tried, (111), at chemical potentials midway between those of the film's equilibria with its two neighbouring solids. In rev-vdW-DF2's tests of this slab with Cl, CO and an adatom, a finer k-mesh than the energies' moved an energy of adsorption by up to 0.03 eV (1.8%), a wider cell (where the site was the same) by 0.02 eV (1.3%), and more held layers by 0.03 eV (1.8%), where the percentages are of those energies' mean size.", "method": "Plane-wave PAW DFT in our DFT code. rev-vdW-DF2 made the structures and vibrations, from starts that learned potentials proposed, and r²SCAN+rVV10, optB88-vdW and RPBE are single points on those structures. optB88-vdW is close kin to rev-vdW-DF2, so their agreement shows little, and RPBE has no dispersion, so it binds large fragments too weakly. A star marks what is adsorbed. Each fragment is alone in its cell on a clean face, where a film that grows is crowded and rough. Energies are electronic, with no zero-point energy unless they say so. The slab is Co30Si60, with its lowest 54 atoms held, in a cell of 1.21 nm² by 25 Å, with a dipole correction. Its k-mesh is 2×2 shifted for structures and 3×3 shifted for energies, which are extrapolated from a Gaussian smearing of 0.2 eV. Each energy had a search for lower electronic states. rev-vdW-DF2's also tested for a magnet, and the other methods have spin only where it found one. Wavenumbers are with the slab held still, so by the reduced mass the stretch of a bond to one of its atoms is too low, by up to about half where that atom is much the lighter. Reactants and products are each at their lowest found, and apart, from runs that aren't among those timed here. Atoms count as bonded within 1.22 times the sum of their covalent radii plus 0.1 Å, and hollows of different stacking aren't told apart.", "search": "The learned potential PET-MAD began 18 scans and 40 guesses with the bonds half made, and refined the lowest, which it also tried at 24 other places. Another learned potential climbed from 32 copies of the lowest tops. DFT tried 4 of the lowest paths, and a lower one may exist. Moves between sites and conformers are taken to be faster than the step. One calculator jumped between all these structures, which is the likely cause of any warning on its trajectory's energy.", "known_errors": ["Against 15 barriers of small molecules on Ru, Rh, Ir and NiAl, derived from measurements (three are those of functionals that match molecular beams, one of them RPBE), the mean absolute error was 0.41 eV (46% of the mean size) in rev-vdW-DF2, 0.50 (55%) in r²SCAN+rVV10, 0.35 (39%) in optB88-vdW and 0.16 (18%) in RPBE. On average rev-vdW-DF2 put the 7 from the gas 0.56 eV (77%) too low, the 5 splittings on the surface 0.29 eV (31%) too low and the 3 recombinations 0.28 eV (22%) too high. In rev-vdW-DF2, 29 differences between them of over 0.2 eV (0.87 on average) were 58% off, and 86% had the right sign. So rev-vdW-DF2 missed our pass mark (0.2 eV and 25%, with differences under 50% off and 85% right in sign). RPBE met it. Trends between faces are barely tested. No measured case had a halogen, a precursor or a large ligand, or was on Mo or a silicide.", "A random 162 steps were searched again on PET-MAD alone, about three times as hard and from another seed. In rev-vdW-DF2 its top was over 0.1 eV lower (about 14% of a typical barrier) in 24, and that much higher in 11. Only 10 of the lower ones were converged saddles that lead to the products, and those were at most 0.5 eV lower.", "As a test of the program alone, VASP made r²SCAN+rVV10 single points on the same structures for 1099 steps of smaller fragments without spin. Its barriers differed from our DFT code's by a mean 0.004 eV (0.6% of their mean size), and by at most 0.03."], "outcome": "The top is a saddle that was converged on DFT's forces, with a negative curvature along its mode. DFT relaxations from its two sides gave the structures before and after it. Those could stop at 0.05 eV/Å, so either may be a shelf and no true minimum.", "top_above_the_reactants_eV": {"rev-vdW-DF2": 0.48, "r²SCAN+rVV10": 0.48, "optB88-vdW": 0.51, "RPBE": 0.59, "range": "0.11 eV, 21% of their mean size (0.03 eV without RPBE)"}, "reaction_energy_eV": {"rev-vdW-DF2": -1.07, "r²SCAN+rVV10": -1.17, "optB88-vdW": -1.11, "RPBE": -1.02, "range": "0.15 eV, 14% of their mean size (0.10 eV without RPBE)", "signs": "agree"}, "rates": {"about": "By transition-state theory, at kT/h over the highest in free energy of the top and the two sides, with no tunnelling, diffusion or count of equivalent paths. Where two fragments meet, a constant is per site, and is to be multiplied by both coverages. The adsorbate's atoms vibrate harmonically on a rigid slab, with imaginary modes and those under 50 cm⁻¹ raised to that, which understates the entropy of what is loosely bound.", "°C": [200, 300, 400], "forward": {"rev-vdW-DF2_zero_point_change_to_the_top_eV": -0.06, "rev-vdW-DF2_prefactor_over_the_top_at_300_°C_per_s": "3.5e+12", "log10_rate_constant_per_s": {"rev-vdW-DF2": [8.0, 8.8, 9.4], "r²SCAN+rVV10": [8.0, 8.8, 9.4], "optB88-vdW": [7.7, 8.6, 9.2], "RPBE": [6.8, 7.9, 8.6], "range": [1.2, 0.9, 0.8], "range_without_RPBE": [0.3, 0.2, 0.2]}}, "backward": {"rev-vdW-DF2_zero_point_change_to_the_top_eV": -0.03, "rev-vdW-DF2_prefactor_over_the_top_at_300_°C_per_s": "5.8e+12", "log10_rate_constant_per_s": {"rev-vdW-DF2": [-3.5, -0.7, 1.4], "r²SCAN+rVV10": [-4.5, -1.5, 0.7], "optB88-vdW": [-4.2, -1.2, 0.9], "RPBE": [-4.1, -1.1, 1.0], "range": [1.0, 0.8, 0.7], "range_without_RPBE": [1.0, 0.8, 0.7]}}}, "in_rev-vdW-DF2": {"apart": {"CH3C(CH)O*": "C to 1 Co and 1 Si; C to 1 Co; O to 1 Si", "CH3CCH*": "C to 1 Co and 1 Si (×2)", "O*": "O to 2 Si"}, "along_the_path": {"before": {"eV_against_the_top_on_the_structures_mesh": -0.28, "parting_C3–O8_Å": 1.4, "bonded": "C to 1 Co and 1 Si; C to 1 Co; O to 1 Si"}, "top": {"eV_against_the_top_on_the_structures_mesh": 0.0, "parting_C3–O8_Å": 1.74, "bonded": "C to 1 Co and 1 Si (×2); O to 2 Si"}, "after": {"eV_against_the_top_on_the_structures_mesh": -0.88, "parting_C3–O8_Å": 2.66, "bonded": "C to 1 Co and 1 Si (×2); O to 2 Si"}}, "at_the_top": {"bonds_to_the_slab_Å": {"C1–Si(s)": [1.87], "C1–Co(s)": [2.05], "C3–Co(s)": [2.02], "C3–Si(s)": [2.27], "O8–Si(s)": [1.77, 1.84]}, "own_bonds_Å": {"C1–H2": 1.1, "C1–C3": 1.4, "C3–C4": 1.5, "C4–H5": 1.1, "C4–H6": 1.1, "C4–H7": 1.1, "C3–O8": 1.74}, "bader_charge_e": -2.03, "bader_charges_e": {"C1": -0.79, "H2": 0.06, "C3": -0.07, "C4": 0.06, "H5": 0.03, "H6": 0.03, "H7": 0.03, "O8": -1.38}, "work_function_eV": {"clean": 5.09, "with_it": 4.59}, "d_band_centre_of_the_bonded_atoms_when_clean_eV": -1.17, "largest_move_of_a_slab_atom_Å": 0.16, "wavenumbers_cm-1": "363i 146 186 211 223 282 377 430 448 530 632 782 938 992 1022 1143 1338 1358 1414 1425 2940 2975 3011 3018", "structure_Å": "C1 0.00 0.00 1.50; H2 0.23 0.64 2.36; C3 0.47 -1.31 1.66; C4 1.03 -1.86 2.93; H5 0.22 -2.10 3.64; H6 1.63 -2.76 2.76; H7 1.68 -1.09 3.39; O8 -0.36 -2.73 1.09; Co(s) 1.47 -0.43 0.14; Si(s) -0.46 1.02 0.00; Si(s) 0.93 -2.64 -0.12; Si(s) -1.72 -3.35 0.01"}}, "run_times": ["a search for a fragment's poses with the learned potential PET-MAD (98 atoms): 984 s on 16 vCPUs (Intel Xeon).", "a search for a step's saddles with the learned potential PET-MAD (98 atoms): 1,100 s on 16 vCPUs (Intel Xeon).", "rev-vdW-DF2 search for a saddle and its ends in our DFT code, with the learned potential PET-MAD choosing the steps, 2 runs (98 atoms): 906 to 1,507 s each on 16 vCPUs (Intel Xeon).", "rev-vdW-DF2 relaxation of a slab in our DFT code (90 atoms): 25 s on 16 vCPUs (AMD EPYC).", "rev-vdW-DF2 single point on a slab in our DFT code, with a search for lower electronic states, 3 runs (90 to 98 atoms): 59 to 763 s each on 16 vCPUs (AMD EPYC, Intel Xeon).", "r²SCAN+rVV10 single point on a slab in our DFT code, with a search for lower electronic states, 2 runs (90 to 98 atoms): 132 to 330 s each on 16 vCPUs (AMD EPYC, Intel Xeon).", "optB88-vdW single point on a slab in our DFT code, with a search for lower electronic states, 2 runs (90 to 98 atoms): 48 to 154 s each on 16 vCPUs (AMD EPYC, Intel Xeon).", "RPBE single point on a slab in our DFT code, with a search for lower electronic states, 2 runs (90 to 98 atoms): 38 to 42 s each on 16 vCPUs (AMD EPYC, Intel Xeon).", "searches for saddles and their ends with a learned potential, and not DFT (98 atoms): 17 s on one shared H100.", "rev-vdW-DF2 force constants of an adsorbate by finite differences in our DFT code, 2 runs (98 atoms): 373 to 683 s each on 16 vCPUs (AMD EPYC, Intel Xeon)."]}